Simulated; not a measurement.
{"material": "amorphous SiO₂/largely crystalline HfO₂ with an oxide layer of 75% Sc and 25% Be", "family": "dipole layers between amorphous silica and largely crystalline hafnia", "design": {"dopant": "Be", "codopant": "Sc", "share": 75}, "added_cations_1e14_per_cm2": {"Be": 1.81, "Sc": 5.44}, "method": "Learned potentials made this structure. NEP89 quenched the two films, and PET-MAD relaxed them, and then, with every mass set to 25 u, melted the middle of the stack at 5000 K, held it at 3200 K for 4.5 ps, cooled it to 1400 K in 9 ps and then to 100 K, and relaxed it. r²SCAN at 500 eV (PAW, Γ point, dipole correction) then relaxed it for up to 12 steps, towards 0.12 eV/Å. Atoms tagged 0 stayed where the potentials put them, and those tagged 2 moved as one body. The undoped stacks' and crystalline oxides' values were calculated beforehand in the DFT code, with the same PAW files. A threshold shift is the vacuum step of a blank, which is the same stack with a layer of HfO₂, less this stack's.", "check_against_measurements": "This method missed its check: for six elements, differences between mean shifts were 0.32 V off, where 0.25 was allowed and predicting no change gives 0.44. That supports a large change's direction, and not its size. The other quantities are unchecked. No measured shift was compared for Be. Measured with Sc alone, in other stacks: −0.05 V for a whole film of its oxide, with fixed charge taken out (Adachi et al., ECS Transactions 11(4), 157, 2007).", "limits": "There is no silicon channel, gate metal or fixed charge, and the layer was put at the interface by hand. The potentials have no explicit long-range electrostatics. PET-MAD's energies favour large dipoles more than r²SCAN's do, so it probably exaggerates differences between layers. The slab's free faces can set its gap. The melt's height is fixed by an assumed volume for each oxide, which the added thickness mostly repeats.", "note": "This is one small glass. Its step scatters from glass to glass by 0.6 to 1.2 V, depending on the layer, so only the mean of many is a prediction. A state's shares are as the DFT code divides it among the atoms, and another division would give other shares.", "zero_of_the_shifts": "The blank only adds HfO₂ to HfO₂, which should shift nothing, yet its vacuum step lies 0.26 ± 0.05 V from that of the stack with no layer, for an unknown cause. So the zero of these shifts is unsure by about that much, and those from the blank were mostly more negative than the measured ones. This layer's mean shift is negative from the blank and positive from the stack with no layer, so the calculation doesn't show which way it moves a threshold.", "threshold_shift_of_all_cells_V": {"mean": -0.103, "standard_error": 0.061, "cells": 128, "mean_from_the_stack_with_no_layer": 0.162}, "r2SCAN": {"vacuum_step_hafnia_less_silica_eV": 0.06, "slab_gap_eV": 3.315, "highest_filled_state_shares": {"O": 0.96, "Si": 0.0, "Hf": 0.04, "Sc": 0.0, "Be": 0.0}, "lowest_empty_state_shares": {"O": 0.2, "Si": 0.01, "Hf": 0.05, "Sc": 0.73, "Be": 0.02}, "threshold_shift_V": -1.901, "largest_force_left_eV_per_angstrom": 1.26, "dopants": {"Be": {"effective_coordination_number": 2.43, "oxygen_bond_angstrom": 1.476, "share_of_its_oxygens_on_Si": 1.0, "share_of_its_oxygens_on_Hf": 0.2}, "Sc": {"effective_coordination_number": 4.38, "oxygen_bond_angstrom": 2.033, "share_of_its_oxygens_on_Si": 0.58, "share_of_its_oxygens_on_Hf": 0.65}}, "Si_O_Si_bridges": 37, "oxygens_on_one_Si": 22, "O_O_bonds": 0}, "structure_from_the_learned_potentials": {"cell_angstrom": [10.5, 10.5, 29.0], "elements": "O Si O Si O O Si Si O Si O Si O O O O Si O O O O Si Si O O O Si O O O O O Si O O O O Si O O O O Si O O Si Si Si O O O Si O O Si O O O O O O Si Si O O O O O Si Si Si Si O Hf O O Hf O O O Hf Hf O O O Hf O Hf O Hf O O Hf O O O O Hf O O O O O Hf Hf O O Hf Hf O O Hf Hf O Hf O O Hf O O O O O O O O Hf O Hf O Hf O O O O O O Hf O O O Hf Hf Hf O Sc O Sc Sc O Sc O O Be Be Sc O O O Sc O O O", "tags": "0011100001111100010101111001100101010111011010111111001101100000000000111122222221121211112122221211111121212222222221211112222111221212111121111111111111111111111", "positions_angstrom": [[10.264, 2.8, 5.656], [2.263, 7.018, 7.201], [9.711, 1.977, 12.715], [6.774, 1.4, 14.132], [3.74, 6.887, 11.533], [3.798, 2.827, 8.446], [10.419, 5.594, 7.696], [8.931, 3.667, 6.165], [3.517, 6.931, 6.198], [3.72, 6.064, 13.006], [3.311, 4.823, 10.018], [3.988, 3.321, 10.037], [10.489, 4.472, 12.003], [5.929, 2.64, 13.45], [2.628, 7.058, 8.781], [5.298, 7.05, 8.022], [6.586, 6.3, 8.614], [1.41, 0.332, 12.57], [7.691, 7.498, 8.679], [6.99, 8.851, 10.687], [1.378, 5.684, 7.018], [10.367, 0.63, 12.168], [9.385, 1.164, 15.912], [8.568, 10.159, 8.804], [10.315, 0.726, 10.549], [4.754, 1.205, 6.504], [3.985, 2.627, 6.841], [9.958, 8.682, 10.234], [1.393, 2.977, 13.73], [5.816, 10.239, 8.475], [1.142, 0.468, 6.287], [7.099, 7.262, 12.718], [9.658, 3.0, 8.727], [9.566, 4.079, 14.349], [2.437, 2.69, 6.293], [1.872, 5.196, 15.975], [10.167, 6.987, 8.473], [7.094, 7.208, 11.113], [5.663, 3.395, 10.715], [8.73, 2.785, 10.003], [7.506, 3.908, 5.379], [8.644, 6.665, 10.844], [7.038, 10.16, 9.555], [3.308, 9.922, 7.597], [7.287, 4.621, 12.568], [5.055, 7.336, 6.434], [10.09, 10.12, 9.434], [9.119, 7.456, 9.532], [6.229, 6.155, 10.213], [7.624, 9.001, 14.98], [6.864, 0.983, 10.376], [5.888, 3.86, 12.359], [1.452, 8.335, 6.693], [1.031, 9.946, 8.693], [2.78, 6.35, 10.264], [8.205, 1.679, 14.906], [5.306, 8.948, 6.211], [1.305, 6.636, 10.962], [4.533, 4.674, 12.717], [5.923, 6.235, 5.569], [10.247, 4.506, 8.879], [1.723, 9.815, 7.272], [6.281, 4.722, 6.14], [6.855, 5.044, 7.63], [4.933, 3.802, 6.212], [8.547, 2.899, 7.548], [9.44, 5.187, 6.475], [0.447, 2.175, 8.142], [0.943, 2.064, 6.572], [4.836, 10.209, 7.169], [3.102, 4.319, 16.673], [10.446, 3.365, 13.141], [6.892, 0.369, 12.938], [8.451, 5.756, 13.753], [0.486, 6.358, 23.558], [0.481, 8.8, 23.619], [9.236, 2.412, 23.196], [2.232, 6.407, 21.599], [3.981, 6.357, 23.556], [2.233, 1.16, 21.615], [2.232, 7.653, 23.188], [1.157, 6.81, 14.908], [7.424, 4.834, 19.964], [9.232, 9.132, 21.806], [4.26, 0.008, 19.9], [5.735, 2.412, 23.197], [3.742, 4.557, 19.973], [5.996, 1.261, 19.517], [0.211, 9.825, 19.497], [0.836, 8.245, 18.422], [5.729, 6.411, 21.598], [6.568, 6.007, 17.761], [0.485, 4.994, 22.081], [2.233, 3.878, 21.8], [7.484, 8.8, 23.621], [0.483, 3.556, 23.615], [10.117, 6.78, 18.422], [9.233, 7.656, 23.189], [7.489, 10.379, 19.931], [2.878, 10.428, 16.996], [4.224, 5.332, 17.263], [5.58, 0.327, 17.772], [2.235, 3.52, 17.812], [8.479, 6.488, 17.226], [3.983, 10.246, 22.097], [10.363, 2.286, 16.465], [9.236, 6.408, 21.602], [1.75, 10.004, 15.213], [7.484, 10.248, 22.099], [5.734, 3.882, 21.802], [7.484, 1.114, 23.574], [2.234, 2.41, 23.197], [0.483, 10.246, 22.098], [9.237, 3.878, 21.798], [7.486, 4.994, 22.078], [0.486, 1.113, 23.574], [3.981, 8.798, 23.617], [9.152, 3.886, 19.484], [3.984, 1.112, 23.572], [5.921, 0.77, 15.356], [2.722, 8.026, 18.843], [8.091, 8.364, 17.631], [0.119, 2.257, 19.457], [5.734, 9.136, 21.81], [7.487, 3.557, 23.612], [5.734, 1.164, 21.615], [5.732, 7.654, 23.188], [7.319, 6.081, 15.307], [9.243, 0.703, 19.295], [8.649, 0.481, 17.242], [3.983, 4.994, 22.08], [2.232, 9.133, 21.806], [7.933, 2.296, 19.358], [9.234, 1.159, 21.616], [1.247, 8.292, 16.386], [7.481, 6.36, 23.552], [10.396, 0.094, 15.223], [1.942, 3.326, 19.739], [0.574, 4.681, 19.971], [3.212, 0.724, 14.56], [3.982, 3.555, 23.613], [5.534, 4.801, 19.037], [4.009, 9.375, 18.259], [6.984, 9.64, 16.68], [10.276, 6.864, 13.184], [0.014, 4.158, 16.223], [9.105, 4.477, 17.602], [5.427, 6.556, 16.072], [7.75, 9.218, 13.1], [4.264, 6.706, 14.376], [2.745, 1.845, 12.942], [5.427, 2.929, 18.559], [1.745, 8.499, 13.866], [0.847, 5.701, 12.185], [7.325, 2.372, 10.267], [4.252, 1.374, 16.193], [3.808, 3.226, 15.746], [2.107, 5.781, 13.269], [5.263, 8.409, 16.912], [0.664, 8.346, 12.158], [3.291, 2.368, 11.101], [9.655, 9.719, 12.596], [9.872, 6.242, 15.629]]}, "structure_after_r2SCAN": {"cell_angstrom": [10.5, 10.5, 29.0], "elements": "O Si O Si O O Si Si O Si O Si O O O O Si O O O O Si Si O O O Si O O O O O Si O O O O Si O O O O Si O O Si Si Si O O O Si O O Si O O O O O O Si Si O O O O O Si Si Si Si O Hf O O Hf O O O Hf Hf O O O Hf O Hf O Hf O O Hf O O O O Hf O O O O O Hf Hf O O Hf Hf O O Hf Hf O Hf O O Hf O O O O O O O O Hf O Hf O Hf O O O O O O Hf O O O Hf Hf Hf O Sc O Sc Sc O Sc O O Be Be Sc O O O Sc O O O", "tags": "0011100001111100010101111001100101010111011010111111001101100000000000111122222221121211112122221211111121212222222221211112222111221212111121111111111111111111111", "positions_angstrom": [[10.264, 2.8, 5.656], [2.263, 7.018, 7.201], [9.146, 1.927, 12.514], [5.994, 1.222, 14.06], [3.365, 6.757, 11.537], [3.798, 2.827, 8.446], [10.419, 5.594, 7.696], [8.931, 3.667, 6.165], [3.517, 6.931, 6.198], [3.126, 6.0, 13.002], [2.873, 4.725, 9.937], [3.612, 3.258, 10.052], [9.966, 4.442, 11.908], [5.208, 2.502, 13.403], [2.628, 7.058, 8.781], [5.298, 7.05, 8.022], [6.586, 6.3, 8.614], [0.894, 0.402, 12.947], [7.691, 7.498, 8.679], [6.86, 8.852, 10.627], [1.378, 5.684, 7.018], [9.989, 0.554, 12.217], [8.613, 1.014, 15.79], [8.572, 10.187, 8.806], [10.334, 0.657, 10.639], [4.754, 1.205, 6.504], [3.985, 2.627, 6.841], [9.939, 8.683, 10.189], [0.79, 2.966, 13.64], [5.816, 10.239, 8.475], [1.142, 0.468, 6.287], [6.769, 7.253, 12.645], [9.658, 3.0, 8.727], [8.921, 4.056, 14.246], [2.437, 2.69, 6.293], [1.044, 5.129, 15.841], [10.167, 6.987, 8.473], [6.987, 7.246, 11.069], [5.088, 3.471, 10.802], [8.904, 2.702, 10.045], [7.506, 3.908, 5.379], [8.593, 6.798, 10.895], [7.037, 10.199, 9.571], [3.308, 9.922, 7.597], [6.58, 4.59, 12.744], [5.055, 7.336, 6.434], [10.098, 10.136, 9.438], [9.104, 7.456, 9.514], [6.232, 6.112, 10.193], [6.89, 8.888, 14.951], [7.038, 0.947, 10.54], [5.232, 3.804, 12.405], [1.452, 8.335, 6.693], [1.031, 9.946, 8.693], [2.488, 6.271, 10.217], [7.542, 1.402, 14.602], [5.306, 8.948, 6.211], [0.958, 6.466, 10.8], [3.825, 4.523, 12.813], [5.923, 6.235, 5.569], [10.247, 4.506, 8.879], [1.723, 9.815, 7.272], [6.281, 4.722, 6.14], [6.855, 5.044, 7.63], [4.933, 3.802, 6.212], [8.547, 2.899, 7.548], [9.44, 5.187, 6.475], [0.447, 2.175, 8.142], [0.943, 2.064, 6.572], [4.836, 10.209, 7.169], [2.175, 4.214, 16.598], [9.855, 3.38, 13.078], [5.967, 0.118, 12.92], [7.724, 5.773, 13.918], [-0.616, 6.077, 23.43], [-0.621, 8.518, 23.492], [8.134, 2.13, 23.069], [1.13, 6.126, 21.471], [2.88, 6.076, 23.428], [1.131, 0.878, 21.487], [1.13, 7.372, 23.06], [0.338, 6.787, 14.909], [6.353, 4.49, 19.869], [8.131, 8.851, 21.678], [3.218, -0.17, 19.756], [4.633, 2.13, 23.069], [2.671, 4.255, 19.854], [4.976, 1.083, 19.439], [-0.779, 9.628, 19.488], [-0.061, 8.163, 18.302], [4.628, 6.13, 21.47], [5.646, 5.871, 17.822], [-0.617, 4.713, 21.953], [1.131, 3.596, 21.672], [6.382, 8.519, 23.493], [-0.618, 3.275, 23.488], [9.328, 6.65, 18.33], [8.131, 7.374, 23.062], [6.414, 10.144, 19.826], [2.056, 10.358, 16.87], [3.266, 5.215, 17.272], [4.693, 0.149, 17.7], [1.169, 3.448, 17.648], [7.583, 6.372, 17.289], [2.881, 9.965, 21.969], [9.436, 2.251, 16.323], [8.134, 6.126, 21.474], [1.108, 9.992, 15.0], [6.383, 9.966, 21.972], [4.633, 3.601, 21.674], [6.383, 0.833, 23.446], [1.132, 2.128, 23.07], [-0.619, 9.965, 21.97], [8.135, 3.596, 21.67], [6.385, 4.713, 21.951], [-0.615, 0.831, 23.446], [2.88, 8.517, 23.49], [8.092, 3.584, 19.391], [2.883, 0.831, 23.445], [5.276, 0.766, 15.428], [1.815, 7.883, 18.708], [7.232, 8.279, 17.669], [-0.929, 1.985, 19.325], [4.633, 8.855, 21.682], [6.385, 3.275, 23.484], [4.632, 0.882, 21.487], [4.631, 7.373, 23.06], [6.491, 6.055, 15.406], [8.205, 0.415, 19.205], [7.84, 0.325, 17.088], [2.881, 4.712, 21.953], [1.13, 8.851, 21.678], [6.885, 2.01, 19.157], [8.132, 0.877, 21.488], [0.412, 8.263, 16.275], [6.38, 6.078, 23.424], [9.724, 0.015, 15.168], [0.87, 3.095, 19.607], [-0.508, 4.415, 19.848], [2.712, 0.706, 14.56], [2.881, 3.274, 23.486], [4.498, 4.601, 18.968], [3.103, 9.218, 18.114], [6.149, 9.494, 16.611], [9.474, 6.955, 13.361], [-0.812, 4.122, 16.299], [8.143, 4.355, 17.581], [4.588, 6.401, 16.118], [7.237, 9.252, 13.124], [3.661, 6.663, 14.344], [2.347, 1.988, 13.048], [4.365, 2.73, 18.38], [1.118, 8.384, 13.793], [0.567, 5.424, 11.927], [7.926, 2.048, 10.789], [3.552, 1.345, 16.265], [2.969, 3.158, 15.698], [1.498, 5.786, 13.169], [4.432, 8.276, 16.82], [0.007, 8.055, 12.163], [2.792, 2.294, 11.053], [9.17, 9.682, 12.484], [9.023, 6.139, 15.683]]}, "run_times": ["melt and quench of 2 cells with the learned potential PET-MAD, 64 runs (163 atoms): 2,626 to 5,977 s each on 4 vCPUs (AMD EPYC, Intel Xeon).", "r²SCAN relaxation, 128 runs (163 atoms): 97 to 1,027 s each on 16 vCPUs (AMD EPYC, Intel Xeon).", "HSE06 single point, 4 runs (163 atoms): 608 to 987 s each on 16 vCPUs (AMD EPYC, Intel Xeon)."]}